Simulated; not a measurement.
{"formula": "Y12Co6Pt", "space_group": "Im-3", "property": "Bader charges", "method": {"name": "r²SCAN, with Bader's analysis of the density", "program": "our DFT code", "known_error": "In our tests on over 100 crystals, our DFT code's and VASP's mean charges of an element differed by 0.01 e in the median, and by about 0.3 e at most, in perchlorates, where our DFT code's match a calculation with all the electrons."}, "notes": ["A Bader charge is not an oxidation state: in a salt it's usually smaller, and in an alloy it also counts how the atoms share the space.", "Our own script averages the atoms' charges, and gives any maximum of the density on a bond between two like atoms of a non-metal or metalloid to those atoms.", "Electrons between the atoms, as in an electride, count as an atom's unless the density has a maximum there.", "The values leave out spin–orbit coupling.", "The remaining notes are on the crystal's structure and ground state.", "r²SCAN puts the magnetic metals Cr, Fe and Co too low in energy beside many of their compounds, so one that has been made can seem unstable, most of all where that element is among its competing phases.", "r²SCAN can give a metal moments that are too large, or that the real one lacks, and can choose the wrong order."], "caution": "The crystal's structure or ground state is in some doubt; see the notes after the results.", "values": {"mean_charges_e": {"Y": 1.24, "Co": -1.79, "Pt": -2.77}, "mean_basin_volumes_Å3": {"Y": 19.4, "Co": 25.2, "Pt": 43.8}, "electrons_outside_the_atoms_per_formula_unit": 1.42}, "structure": {"cell": {"a": 9.599}, "sites": [["Y", "24g", 0, 0.1905, 0.2974], ["Co", "12e", 0.1126, 0, 0.5], ["Pt", "2a", 0, 0, 0]], "relaxed_in": "r²SCAN", "starting_structure": "a calculated one from the Alexandria database"}, "ground_state": {"method": "r²SCAN", "program": "our DFT code", "energy_above_hull_meV_per_atom": 81, "magnetic_order": "ferrimagnetic", "kind_of_order_is_decided_in_this_method": false}, "notes_on_the_results": {"notes": ["The density has maxima away from the nuclei, whose 1.42 electrons per formula unit belong to no atom.", "The basins leave out 3% of the cell, where the density is under 0.001 electrons per bohr³ or belongs to no atom.", "The remaining notes are on the crystal's structure and ground state.", "The magnetic order is undecided, since the lowest states are too close to rank with confidence."]}, "run_times": {"this_property": ["Our DFT code, r²SCAN single point with Bader charges (19 atoms, 6×6×6 k-mesh, spin-polarised): 30 s on 16 vCPUs (AMD EPYC)."]}}